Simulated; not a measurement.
{"formula": "CsZnSbSe3", "space_group": "P2_1/m", "property": "Bader charges", "method": {"name": "r²SCAN+rVV10, with Bader's analysis of the density", "program": "our DFT code", "known_error": "In our tests on over 100 crystals, our DFT code's and VASP's mean charges of an element differed by 0.01 e in the median, and by about 0.3 e at most, in perchlorates, where our DFT code's match a calculation with all the electrons."}, "notes": ["Sites are numbered by element in the order of the structure's list, and are given only where an element's atoms differ by 0.05 e or more.", "A Bader charge is not an oxidation state: in a salt it's usually smaller, and in an alloy it also counts how the atoms share the space.", "Our own script averages the atoms' charges, and gives any maximum of the density on a bond between two like atoms of a non-metal or metalloid to those atoms.", "The values leave out spin–orbit coupling.", "The remaining notes are on the crystal's structure and ground state.", "The gap in r²SCAN+rVV10 is typically 20 to 30% too narrow, by our tests."], "values": {"mean_charges_e": {"Cs": 0.8, "Zn": 0.78, "Sb": 1.07, "Se": -0.88}, "charges_of_unlike_sites_e": {"Se1": -0.88, "Se2": -0.82, "Se3": -0.95}, "mean_basin_volumes_Å3": {"Cs": 37.5, "Zn": 14.3, "Sb": 22.5, "Se": 35.6}}, "structure": {"cell": {"a": 9.739, "b": 4.131, "c": 10.086, "beta": 109.22}, "sites": [["Cs", "2e", 0.1977, 0.25, 0.2422], ["Zn", "2e", 0.0854, 0.25, 0.6114], ["Sb", "2e", 0.6624, 0.25, 0.1283], ["Se", "2e", 0.1342, 0.25, 0.8667], ["Se", "2e", 0.5457, 0.25, 0.8539], ["Se", "2e", 0.8191, 0.25, 0.4682]], "relaxed_in": "r²SCAN+rVV10", "starting_structure": "a calculated one from the Alexandria database"}, "ground_state": {"method": "r²SCAN+rVV10", "program": "our DFT code", "energy_above_hull_meV_per_atom": 29, "magnetic_order": "none"}, "notes_on_the_results": {"notes": ["The basins leave out 6% of the cell, where the density is under 0.001 electrons per bohr³."]}, "run_times": {"this_property": ["Our DFT code, r²SCAN+rVV10 single point with Bader charges (12 atoms, 100 k-points): 10 s on 16 vCPUs (AMD EPYC)."]}}